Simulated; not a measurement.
{"material": "amorphous Hf₅₁Zr₂₉Y₁₂Ti₈ oxide", "nominal_atomic_percent": {"Hf": 17.35, "O": 65.99, "Ti": 2.72, "Y": 4.08, "Zr": 9.86}, "how_its_cells_were_made": "The learned potential PET-MAD-S 1.6 cooled 6 melts of about 101 atoms (starting temperature 4300 to 4500 K) at 95 to 99 K/ps, with its pressure corrected to DFT's, to 45% of their starting temperature, and then to 300 K in a few ps. VASP, in r²SCAN+rVV10 without spin, then relaxed each glass's atoms and volume at 0 K. Springs kept the hot anions from pairing. So fast a quench leaves more disorder than a real glass has, and the composition may really crystallise or unmix.", "cells": 6, "density": {"method": "The volume that VASP's r²SCAN+rVV10 gave after the learned potential's quench.", "known_error": "It was 4% from the measured density (root mean square) in 45 oxide glasses and dense films.", "g_per_cm3": 7.4}, "thermal_conductivity": {"method": "Calculated by the harmonic theory of Allen and Feldman, in r²SCAN+rVV10 without spin, by our plane-wave PAW DFT code. That relaxed each cell's atoms again at its volume, to 0.003 eV/Å, and found its force constants by perturbation theory, at 500 eV and Γ. They were interpolated to 4×4×4 wavevectors, with the long-ranged forces of the Born charges. A mode's diffusivity sums its couplings to the others by the heat flux, and we gave that sum's delta function a Gaussian's standard deviation of 1.1 to 1.2 meV, which is four spacings of the lower half of the modes. The modes have Bose–Einstein statistics, and the structure is frozen at every temperature. Anharmonicity, the long free paths of sound waves, any electrons' heat and a film's interfaces are left out.", "known_error": "It usually reads low, and it failed its check on films. For about 55 bulk oxide glasses at room temperature, it gave a median 0.8 of the measured value, and 0.65 to 1.1 for eight in ten. About a quarter of those were measured as diffusivities, which we multiplied by our own heat capacities. For 19 oxide and nitride films the median was 0.8 too, but that range was 0.5 to 1.6, and it predicted the changes between one laboratory's films no better than assuming none. In–Zn and In–Ga–Zn oxides read 0.45 to 0.75, and no oxide of Hf or Zr could be checked. Other temperatures are nearly unchecked, and the cold values can be much lower still, as Si₃N₄'s was at 100 K.", "numerical_tests": "In tests on three to fourteen oxide cells each, other k-points, a higher cutoff or HSE06 moved the value at 300 K by under 2%. Twice the atoms moved Al₂O₃'s by 2%, and SiO₂'s by −1 ± 8%. VASP's force constants, with our own sum, agreed within 3% in two cells.", "cautions": ["Some of these results are doubtful; see the notes after them."], "at_300_k_w_per_m_k": 0.881, "its_standard_error_over_the_cells": 0.02, "by_cell_at_300_k_w_per_m_k": {"1": 0.87, "2": 0.858, "3": 0.928, "4": 0.812, "5": 0.947, "6": 0.87}, "thermal_diffusivity_at_300_k_mm2_per_s": 0.348, "by_temperature_w_per_m_k": {"100 K": 0.416, "150 K": 0.59, "200 K": 0.72, "250 K": 0.814, "300 K": 0.881, "400 K": 0.963, "500 K": 1.01, "600 K": 1.04}, "notes_on_the_results": {"cautions": ["In cell 4, some interpolated modes away from Γ are imaginary, and are left out."]}}, "minimum_thermal_conductivity": {"method": "Cahill and Pohl's formula, for comparison, with the speeds of sound from Voigt's averages of VASP's r²SCAN+rVV10 elastic constants. For those a learned potential proposed how the ions follow a strain.", "known_error": "For about 75 oxides and nitrides, the value at 300 K was a median 1.0 times the measured one, and 0.7 to 1.6 for eight in ten. Such cells' Young's moduli average about a fifth under the measured ones, so the speeds are probably a tenth low.", "longitudinal_and_transverse_speeds_km_per_s": [5.09, 2.64], "at_300_k_w_per_m_k": 0.96, "at_high_temperature_w_per_m_k": 1.1}, "thermodynamics": {"method": "Our harmonic sums over the same r²SCAN+rVV10 modes of our DFT code, at constant volume.", "known_error": "They weren't checked against measurements. They leave out anharmonicity, expansion, the glass transition and the configurational entropy.", "heat_capacity_j_per_g_k": {"100 K": 0.138, "150 K": 0.212, "200 K": 0.269, "250 K": 0.311, "300 K": 0.342, "400 K": 0.381, "500 K": 0.403, "600 K": 0.416}, "vibrational_entropy_at_300_k_j_per_k_and_mole_of_atoms": 19.7, "zero_point_energy_mev_per_atom": 67.5}, "vibrations": {"method": "Our sums over the same harmonic r²SCAN+rVV10 modes and Allen–Feldman diffusivities of our DFT code, with the cells pooled. A participation ratio is 1 where all atoms share a mode's energy equally.", "known_error": "They weren't checked against measurements. In four cells of various glasses, VASP's wavenumbers agreed within about 5 cm⁻¹ (root mean square). So small a cell describes the lowest band poorly, and overstates a localised mode's participation ratio.", "columns": ["per cent of the modes", "their mean diffusivity in mm²/s", "per cent of the conductivity at 300 K", "their mean participation ratio at Γ", "per cent of the infrared intensity at Γ, by the Born charges of every cell"], "by_wavenumber_per_cm": {"0 to 50": [1.6, 0.87, 5.4, 0.15, 0.2], "50 to 100": [6.9, 0.497, 12.9, 0.22, 0.8], "100 to 150": [9.5, 0.389, 13.6, 0.26, 1.6], "150 to 200": [8.8, 0.365, 11.4, 0.34, 3.7], "200 to 250": [8.6, 0.323, 9.6, 0.39, 7.3], "250 to 300": [8.2, 0.294, 7.9, 0.4, 10.9], "300 to 350": [7.3, 0.305, 6.9, 0.38, 13.9], "350 to 400": [7.3, 0.314, 6.6, 0.37, 16.3], "400 to 450": [7.5, 0.324, 6.5, 0.36, 12.5], "450 to 500": [7.2, 0.308, 5.5, 0.34, 10.2], "500 to 550": [7.0, 0.284, 4.6, 0.33, 8.2], "550 to 600": [5.7, 0.281, 3.4, 0.3, 6.0], "600 to 650": [3.7, 0.28, 2.0, 0.29, 2.8], "650 to 700": [3.4, 0.278, 1.6, 0.3, 1.9], "700 to 750": [3.6, 0.265, 1.4, 0.24, 1.6], "750 to 800": [2.5, 0.18, 0.6, 0.15, 1.3], "800 to 850": [1.2, 0.085, 0.1, 0.06, 0.8], "850 to 900": [0.1, 0.117, 0.0, 0.03, 0.1]}}, "dielectric_response": {"method": "Perturbation theory in r²SCAN+rVV10 by our DFT code, on a shifted 2×2×2 mesh, with the ions' part from the harmonic modes at Γ. One soft mode can dominate that part in a cell, so these are medians over every cell.", "known_error": "These weren't themselves checked against measurements. In 356 oxide cells both constants were a median 2% above those of a method in VASP, whose static constant erred by about 25% against measured oxides. That one was 1.6 to 1.8 times too high for five of nine films with much La or Zr, and only 0.4 to 0.6 of the four highest measured constants, those of Nb₂O₅, SrTa₂O₆, LaLuO₃ and a bismuth borate.", "electronic_dielectric_constant": 4.5, "static_dielectric_constant": 22.7, "mean_born_charges_e": {"Hf": 5.0, "O": -2.52, "Ti": 4.7, "Y": 4.04, "Zr": 5.1}}, "run_times": ["r²SCAN+rVV10 relaxation, perturbation theory with a field and Allen–Feldman sums in our DFT code, 6 runs (100 to 103 atoms): 637 to 849 s each on 16 vCPUs (AMD EPYC)."]}